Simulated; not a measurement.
{"formula": "SnP2S6", "space_group": "R3", "property": "relaxed structure and ground state", "method": {"name": "LAK", "program": "VASP 6.6.1", "in_general": "The crystal is relaxed with density functional theory in VASP, a plane-wave PAW code, using LAK, a meta-GGA functional, with spin. DFT starts from a learned potential's guess (PET-MAD or PET-OMat) where that lies near the starting structure, and from the starting structure too where the guess goes far. A few collinear magnetic orders are tried wherever a moment survives, and the relaxation keeps the starting symmetry unless such an order lowers it. All this is at 0 K, for perfectly ordered crystals, without zero-point energy, spin–orbit coupling, a Hubbard U or long-range dispersion forces. VASP gives the energies, forces and stresses, and our own optimiser moves the atoms and the cell, with the stress corrected for the finite cutoff."}, "caution": "Some of these results are doubtful; see the notes after them.", "structure": {"cell": {"a": 6.107, "c": 20.031}, "sites": [["Sn", "3a", 0, 0, 0], ["P", "3a", 0, 0, 0.2771], ["P", "3a", 0, 0, 0.3884], ["S", "9b", 0.0214, 0.3412, 0.083], ["S", "9b", 0.0225, 0.6831, 0.9163]], "relaxed_in": "LAK", "starting_structure": "a calculated one from the Materials Project", "before_relaxation": {"space_group": "R3", "cell": {"a": 6.059, "c": 20.255}, "sites": [["Sn", "3a", 0, 0, 0], ["P", "3a", 0, 0, 0.2782], ["P", "3a", 0, 0, 0.3877], ["S", "9b", 0.0183, 0.3397, 0.0816], ["S", "9b", 0.0191, 0.6808, 0.9179]]}}, "values": {"volume_Å3_per_atom": 23.96, "density_g_per_cm3": 2.87, "formation_energy_eV_per_atom": -0.367, "band_gap_eV": 1.77, "least_direct_gap_eV": 1.99, "magnetic_order": "none"}, "notes_on_the_results": {"notes": ["Relaxed SnP₂S₆: space group R3, 9 atoms in the primitive cell, 23.96 Å³ per atom, 2.87 g/cm³", "Neighbours: Sn has 6 S at 2.62 Å [SnS₆ octahedron, angles 83 to 100°]. P1 has 3 S at 2.03 Å and 1 P at 2.23 Å. P2 has 3 S at 2.03 Å and 1 P at 2.23 Å. S1 has 1 P at 2.03 Å and 1 Sn at 2.62 Å (P–S–Sn 105°). S2 has 1 P at 2.03 Å and 1 Sn at 2.62 Å (P–S–Sn 105°).", "The strongest bonds, judged by their lengths, form layers, and the shortest contact between those is S–S at 3.87 Å.", "Formation energy: −0.367 eV per atom, from grey Sn (space group Fd-3m), black P (space group Cmce; measured enthalpies usually start from red P or else from white P, which lies higher) and orthorhombic S₈ (space group Fddd).", "Magnetism: no moments survive from a start with parallel spins.", "Band gap (LAK): 1.77 eV, indirect, from a point near k = (0.68, −0.35, 0.21) to Γ. The least direct gap is 1.99 eV, at a point near k = (0.35, 0.31, 0). Here k is in the reciprocal axes of the conventional cell.", "With the PAW file Sn_sv_GW, LAK's forces can be rough on this run's grid, so the atoms' positions and the cell may be slightly off, and with them the gap and its edges' k-points."], "on_the_method": {"caveats": ["With the PAW file Sn_sv_GW, LAK's forces can be rough on this run's grid, so the atoms' positions and the cell may be slightly off, and with them the gap and its edges' k-points."]}}, "run_times": {"this_calculation": ["VASP, LAK single point (9 atoms, 25 k-points, spin-polarised, light settings): 74 s on 4 vCPUs (AMD EPYC).", "The learned potential PET-OMat, finite-difference Hessian to precondition DFT's relaxation, 2 runs (9 atoms): 11 to 13 s each on 4 vCPUs (AMD EPYC).", "VASP, LAK relaxation (9 atoms, 25 k-points, 6 steps): 5.4 min on 4 vCPUs (AMD EPYC).", "VASP, LAK relaxation (9 atoms, 100 k-points, 3 steps): 2.1 min on 16 vCPUs (AMD EPYC).", "VASP, LAK single point with band energies (9 atoms, 50 k-points, bands at 135 k-points): 9.4 min on 4 vCPUs (AMD EPYC).", "Together these used 1.7 vCPU-hours."]}}